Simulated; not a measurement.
{"formula": "AlPO4", "space_group": "P6_222", "property": "pair of antisites", "of": {"defect": "O and P on each other's sites", "charge": 0}, "method": {"name": "r²SCAN supercell, relaxed in a fixed cell", "program": "dft", "known_error": "It wasn't checked against measurement; in our tests larger cells changed it by up to 0.52 eV, and may change it by more where the two atoms aren't neighbours or leave their sites."}, "notes": ["Only the neutral defect was calculated, though in a crystal with a gap a charged one may cost less.", "The remaining notes are on the crystal's structure and ground state.", "A real form can lie above another if it is made at high pressure or temperature. DFT can also misrank two forms, as r²SCAN puts rutile above anatase, and hcp Co above bcc.", "The gap in r²SCAN is typically 20 to 30% too narrow, by our tests."], "caution": "The crystal's structure or ground state is in some doubt; see the notes after the results.", "structure": {"cell": {"a": 5.122, "c": 11.27}, "sites": [["Al", "3c", 0.5, 0, 0], ["P", "3d", 0.5, 0, 0.5], ["O", "12k", 0.1939, 0.4203, 0.2441]], "relaxed_in": "r²SCAN", "starting_structure": "a measured one from the Crystallography Open Database"}, "values": {"energy_to_exchange_two_nearby_atoms_eV": null}, "ground_state": {"method": "r²SCAN", "program": "dft", "energy_above_hull_meV_per_atom": 14, "magnetic_order": "none"}, "notes_on_the_results": {"notes": ["Its energy isn't settled. Of the 17 atoms over 5.1 Å away, it moves 4 by more than the 0.5 Å that is allowed. The largest such move is O's 0.71 Å, so the supercell may be too small for it, or the crystal unstable. In a supercell of 72 atoms that repeats every 10.2 Å, the calculation gave 12.92 eV for the exchange of O–P (4.39 Å). The swap is set against the supercell relaxed without it, which lies 0.19 eV under the undistorted crystal. A lone swap's energy in this crystal may be very different, so nothing here counts as a value. A learned potential (PET-OMat) finds the crystal itself ready to distort, as DFT does, so DFT started from the undistorted crystal. Other minima weren't looked for, and one may be lower. O–P (1.52 Å) doesn't count, since on relaxing one of the two atoms goes back to its own site. But the exchange of O–P (1.52 Å) then leaves another defect, with an atom of O 0.9 Å from the nearest O site. That takes only about 6.7 eV, on the relaxation's k-points and with no further check, so the crystal may disorder more easily than its swap suggests.", "The remaining notes are on the crystal's structure and ground state.", "Its volume ends 5% larger than in the measured structure from which it began, which is beyond the usual error.", "The crystal lies 14 meV per atom above another structure of this formula, a measured one (COD 9010367) in space group P3_121."]}, "run_times": {"this_property": ["The learned potential PET-OMat, relaxations of a supercell with an antisite pair, 2 runs (72 atoms): 1.7 min (1 defect position) and 2.9 min (5 defect positions) on 16 vCPUs (AMD EPYC).", "r²SCAN relaxation in a fixed cell, 7 runs (72 atoms, 2×2×2 k-mesh): from 49 s (11 steps) to 2.6 min (32 steps) on 16 vCPUs (AMD EPYC), summing to 14 min.", "r²SCAN single point, 14 runs (72 atoms): from 26 s (2×2×2 k-mesh, spin-polarised) to 50 s (3×3×3 k-mesh) on 16 vCPUs, summing to 7.6 min.", "r²SCAN single point, 2 runs (18 atoms): 10 s (32 k-points) and 12 s (108 k-points) on 4 vCPUs (AMD EPYC).", "Together these used 6.9 vCPU-hours.", "Its runs, timed or not, include those on the perfect crystal."]}}